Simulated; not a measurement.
{"formula": "LaScF6", "space_group": "Fm-3m", "property": "surface energy and band edges", "of": {"face": "(1 1 1)", "terminations": ["half a plane of F, with Sc at 1.17 Å beneath it as cut", "half a plane of F, with La at 1.35 Å beneath it as cut"]}, "method": {"name": "r²SCAN on a slab", "program": "dft"}, "notes": ["The cut leaves half of one plane on each side, and a face that ends in a whole plane can have very different values.", "The cut breaks 4.6 La–F (2.34 Å) and 4.6 Sc–F (2.02 Å) bonds per nm², for the two new faces together.", "The slab's two sides differ, so its energy and stress are their means, and any pair of numbers is in the order of the terminations.", "The slab is bare and stoichiometric. A learned potential (PET-OMat) chose its cut and starting positions, from which r²SCAN relaxed it, with its middle held.", "The remaining notes are on the crystal's structure and ground state.", "The gap of a halide in r²SCAN is typically 25 to 35% too narrow, by our tests."], "caution": "Some of these results are doubtful; see the notes after them.", "values": {"mean_surface_energy_J_per_m2": null, "ionisation_energy_eV": null, "electron_affinity_eV": null}, "structure": {"cell": {"a": 8.708}, "sites": [["La", "4a", 0, 0, 0], ["Sc", "4b", 0.5, 0.5, 0.5], ["F", "24e", 0.2682, 0, 0]], "relaxed_in": "r²SCAN", "starting_structure": "a calculated one from the Alexandria database", "slab": {"atoms": 64, "thickness_A": 20.1, "surface_cell": {"a": 6.16, "b": 10.67, "gamma": 90.0}}}, "ground_state": {"method": "r²SCAN", "program": "dft", "energy_above_hull_meV_per_atom": 98, "magnetic_order": "none"}, "notes_on_the_results": {"notes": ["More than 3.5 Å below the face, neighbouring atoms move 1.7 Å against each other as the slab relaxes, so it may no longer be a piece of this crystal. So its figures are unreliable, and none is given as a value."], "on_the_method": {"known_error": "None applies, since it gives no value."}}, "run_times": {"this_property": ["The learned potential PET-OMat, first guess at the structure, which DFT may not use (8 atoms): 10 s on 4 vCPUs (AMD EPYC).", "The learned potential PET-OMat, screening and relaxations of candidate slabs, 3 runs (at most 128 atoms): from 2.8 min (1 face) to 8.9 min (7 faces) on 16 vCPUs (AMD EPYC), summing to 16 min.", "r²SCAN relaxation in a fixed cell, 11 runs (cell with vacuum): from 11 s (40 atoms, 9 k-points, 5 steps) to 3.0 min (64 atoms, 6 k-points, 14 steps) on 16 vCPUs (Intel Xeon), summing to 9.4 min.", "r²SCAN single point, 13 runs: from 8 s (8 atoms, 96 k-points) to 66 s (40 atoms, 16 k-points, cell with vacuum) on 4 vCPUs (Intel Xeon), summing to 6.0 min.", "r²SCAN single point, 6 runs (cell with vacuum): from 14 s (48 atoms, 8 k-points) to 47 s (64 atoms, 8 k-points) on 16 vCPUs (Intel Xeon), summing to 2.7 min.", "r²SCAN single point with band energies, 5 runs (cell with vacuum): from 26 s (48 atoms, 12 k-points, bands at 16 k-points) to 2.9 min (64 atoms, 8 k-points, bands at 17 k-points) on 16 vCPUs (Intel Xeon), summing to 4.8 min.", "r²SCAN single point with band energies, 2 runs (8 atoms, bands at 1 k-point): 4 s (3×3×3 k-mesh) and 4 s (4×4×4 k-mesh) on 4 vCPUs (Intel Xeon).", "HSE06 single point, 5 runs: from 9 s (8 atoms, 3×3×3 k-mesh) to 68 s (24 atoms, 4 k-points, cell with vacuum) on 16 vCPUs (Intel Xeon), summing to 2.8 min.", "Together these used 9.9 vCPU-hours.", "These runs were for 6 cuts of its faces together."]}}